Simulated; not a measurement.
{"defect": "a vacancy of S", "passivant": "N", "place": "1.5 Å into the monolayer MoS₂ from interface 1, monolayer MoS₂ under amorphous SiO₂", "stack": "amorphous SiO₂ on monolayer MoS₂", "series": ["the passivants of one S vacancy (at S10, a vacancy of S) in a stack of amorphous SiO₂ on monolayer MoS₂, by the passivant"], "model": "The clean cell has 183 atoms and is 12.7 × 11.0 Å in the plane. It repeats 6 Å of monolayer MoS₂ and 16 Å of amorphous SiO₂, with no vacuum. The periodic stack alternates unstrained monolayer MoS₂ with amorphous SiO₂, whose outermost O atoms are 14 Å apart, across van der Waals gaps. The oxide's faces have 2.9 hydroxyl groups per nm². The oxide was melted and quenched alone, between flat walls, on the learned potential NEP89, and then annealed on the learned potential PET-MAD, while a restraint kept the film from polarising along the normal. This one was chosen from 8 that r²SCAN+rVV10 relaxed, by their energies, gaps, built-in fields and odd coordinations. r²SCAN+rVV10 aged it by keeping whichever of 84 local disturbances lowered it, and relaxed its atoms and its period. It is one model of many possible local structures.", "method": "Plane-wave PAW DFT in our DFT code, with waves that fade out about a cutoff of 510 eV and end at 561, the one k-point (¼, ¼, ¼) and 0.01 eV of Gaussian smearing. The meta-GGA r²SCAN and the screened hybrid HSE06 each relaxed all the atoms, at a fixed lattice. In this stack r²SCAN has rVV10 and HSE06 has D3(BJ), and the others have no dispersion. In the model that corrects for periodic images, the sheet has its bulk crystal's permittivities over one layer's spacing, and a further 0.6 Å of vacuum, with smoothed edges, parts it from the insulator on each side. That width was fitted to the far atoms' potentials in 58 charged states of such stacks with glasses, and in five with h-BN. The learned potential PET-MAD, which knows no charge, relaxed 48 starts of the bare defect and 42 with the passivant, and proposed their forms. Rough neutral single points, and then the relaxed states' orbitals, suggested which charges could be stable with the Fermi level between about -0.3 and 2.4 eV on HSE06's scale below. No charge past ±4 was tried, nor past ±2 in a cell that differs from the clean one only by an O atom or an added H. r²SCAN relaxed the likeliest forms, and any that were built by rule, with the charge +4, +3, +2, +1, 0, −1, −2, −3 or −4 when bare and +3, +2, +1, 0, −1, −2, −3 or −4 with the passivant. In each charge that the bare defect or the passivated one held, it also relaxed any new form among the lowest two that another learned potential found from those forms and 32 or more distortions. For the bare and the passivated defect that search had two rounds, whose starts and forms are counted together, repeats included. The second had more and other distortions, and handed up to twice as many forms to r²SCAN. HSE06 relaxed the lowest of them, and further starts. Each charge's lowest state was then solved again with a free spin and a search for lower electronic states. A charge counts only if it stays at the defect, and its periodic images are removed by this study's own solution of Komsa and Pasquarello's model for layered dielectrics. The single points are only of the charges that HSE06 holds. So small a cell can't show a shallow level. A layer's band edges are calculated apart, in the same functional on a k-mesh, and lined up by the potential at its inner atoms. They are the bulk material's, and lack a thin layer's confinement, though a monolayer's are those of the lone sheet. A crystal's have r²SCAN's shift from spin–orbit coupling, which nothing else has, and a glass's lie in the tails of its bands. No energy has vibrations or temperature.", "known_errors": "Against 10 measured activation energies of H₂'s reaction with dangling bonds and of the H's loss, with zero-point terms, HSE06 was 0.35 eV off on average (16% of their size). That missed our marks, but beat predicting no change between like cases. The others' mean misses were: HISS 0.36 eV (17%), r²SCAN 0.39 eV (18%). At the Si and Ge of a channel, its barriers counted from H₂ in the gas were on average 0.33 eV too low (21%), and its energies to free an H atom 0.48 eV too high (18%). Some of the measured barriers count from H₂ dissolved in the oxide, which could move that first error by 0.1 eV (6%) either way. Those are all in Si, SiGe, SiC or SiO₂, and no other material's, passivant's or step's energy was checked. r²SCAN's anharmonic X–H stretches were on average 2.6% from 12 measured ones, some of them on free surfaces. That failed our check, as it did no better between like cases than predicting no change. Against 10 measured levels of dangling bonds at Si and SiC under SiO₂, HSE06 was 0.58 eV off on average (28% of the gap). That failed our check, as it did no better between like cases than predicting no change. On Si its +1/0 levels were on average 0.31 eV too low (28%), and its 0/−1 levels 0.13 eV too high (12%). On SiC those of a C adatom over a second-layer C, which may not be the measured centre, were 2.01 eV too high (62%). Against 46 measured levels of main-group defects in bulk crystals, placed in the middle of such stacks' channels, HSE06 gave a value for 43, and was 0.13 eV off on average (7% of the gap). That missed our marks, but beat predicting no change between like cases. Against 24 measured levels of transition metals placed likewise, HSE06 was 0.18 eV off on average (13% of the gap). That passed our check. Against 9 measured levels in insulators, which are less surely assigned, HSE06 gave a value for 7, and was 0.54 eV off on average (8% of the insulator's calculated gap), mostly too low. That missed our marks, but beat predicting no change between like cases. Against 36 measured valence offsets at insulators, HSE06 was 0.73 eV off on average (36% of their size), mostly too low. That missed our marks, but beat predicting no change between like cases. HSE06's isotropic hyperfine couplings were a median of 22% from 9 measured ones. That missed our marks, but beat predicting no change between like cases. This stack's HSE06 barrier for holes from MoS₂ into amorphous SiO₂, as a mean over its interfaces, is 1.17 eV (30%) under one laboratory's measurement. A 4×4 k-mesh moved r²SCAN's formation energies of seven defects by up to 0.03 eV (about 1%) in a stack on Si that is 12 Å wide, and a Si vacancy's by 0.18 eV (about 5%) in one of 11 Å. The search for forms had one round unless the method says two, and it can miss a lower one, above all in a glass. After one round, a harder search put some charge over 0.1 eV lower in r²SCAN in 18 of 70 random defects, by 0.55 eV on average (19% of those formation energies) and up to 1.3. After two, a third round did so in 8 of 50 others, by 0.47 eV on average (23% of those formation energies) and up to 1.0. A state with fewer than two unpaired electrons had our DFT code's light search for lower electronic states, and its standard one lowered none of 180 such states. In 139 defects, VASP's r²SCAN levels on the same structures differed by 0.02 eV on average (0.8% of the first layer's HSE06 gap). In 73 cases drawn at random, a wider search from another seed found a passivated form over 0.1 eV lower in r²SCAN for 21, by up to 3.44 eV (74% of its binding energy). In 69 cases, VASP's r²SCAN binding energy on the same structures differed by 0.03 eV on average (0.5%).", "notes": ["Bare: In r²SCAN charge −2 lies 0.21 eV lower, by its relaxation alone, once the defect has moved to a site nearby, which isn't counted here.", "Bare: In charge −2 the atoms ended in different forms in HSE06 and r²SCAN, so part of their difference is one of structure.", "Bare: In HSE06's charge −2 the whole sheet has slid along the film, as only so small a cell allows. That is in its energy.", "Bare: HSE06's charge −1 has opposed spins, and is a broken-symmetry state.", "Bare: At a level outside the gap of monolayer MoS₂, one of the two charges would in time give its carrier to those bands. It stays at the defect here, since this thin cell's gap is wider or its own atoms hold it.", "Bare: In HSE06's charge −2 the atoms that have moved or rebonded reach nearly or right across the cell, so that form may need its own periodic images. "], "conventions": "Edges, levels and orbitals count from each functional's own valence edge of monolayer MoS₂, where that layer comes nearest to the bare defect. A built-in field makes that edge vary with depth, which moves any energy that changes the charge. A binding energy is what it takes to remove the passivant, and a reaction energy is negative where passivation gives energy off. An energy at an edge or at mid-gap has the Fermi level there in monolayer MoS₂, and each defect in its lowest held charge. Atoms keep their numbers in the clean stack, added ones follow those, and z runs across the layers. Each near atom is at its periodic image nearest the defect, so a bond may cross the cell's edge. An IAO charge is an atom's charge in our DFT code's intrinsic atomic orbitals.", "band_edges_eV": {"HSE06": {"monolayer MoS₂": {"valence": 0.0, "conduction": 2.12}, "amorphous SiO₂": {"valence": -2.7, "conduction": 4.77}}, "HISS": {"monolayer MoS₂": {"valence": 0.0, "conduction": 2.14}, "amorphous SiO₂": {"valence": -3.33, "conduction": 5.22}}, "TASK": {"monolayer MoS₂": {"valence": 0.0, "conduction": 1.76}, "amorphous SiO₂": {"valence": -2.31, "conduction": 6.19}}, "r²SCAN": {"monolayer MoS₂": {"valence": 0.0, "conduction": 1.73}, "amorphous SiO₂": {"valence": -2.06, "conduction": 4.18}}}, "binding_energy_eV": {"against a free N atom": {"with both in charge +1": {"HSE06": 6.0, "HISS": 5.43}, "with both in charge 0": {"HSE06": 5.86, "HISS": 5.4, "r²SCAN": 5.88}, "with both in charge −1": {"HSE06": 6.5, "HISS": 5.79, "r²SCAN": 6.57}, "at the valence edge": {"HSE06": 5.95, "HISS": 5.4, "r²SCAN": 5.88}, "at mid-gap": {"HSE06": 6.11, "HISS": 5.67, "r²SCAN": 6.11}, "at the conduction edge": {"HSE06": 6.5, "HISS": 5.73, "r²SCAN": 6.57}}}, "reaction_energy_at_mid-gap_eV": {"exchanging atoms with N₂ molecules": {"HSE06": -1.2, "HISS": -0.99, "r²SCAN": -1.31}, "from NH₃, giving off 3/2 H₂": {"HSE06": -0.09, "HISS": 0.24, "r²SCAN": -0.32}}, "effect on the gap of monolayer MoS₂": {"bare, it has a deep level in the gap; with the passivant, it has a deep level in the gap": ["HSE06", "HISS", "TASK", "r²SCAN"]}, "lowest_held_charges_as_the_Fermi_level_rises_through_that_gap": {"bare": {"HSE06": ["0", "−1"], "HISS": ["0", "−1", "−2"], "TASK": ["0", "−1"], "r²SCAN": ["0", "−1"]}, "passivated": {"HSE06": ["+1", "0", "−1"], "HISS": ["0", "−1"], "TASK": ["+1", "0", "−1"], "r²SCAN": ["0", "−1"]}}, "charge_transition_levels_eV": {"bare": {"+1/0": {"HSE06": -0.06, "HISS": -0.05, "TASK": -0.15}, "0/−1": {"HSE06": 1.45, "HISS": 1.18, "TASK": 1.44, "r²SCAN": 1.33}, "−1/−2": {"HSE06": 2.13, "HISS": 2.09, "TASK": 2.14, "r²SCAN": 2.09}}, "passivated": {"+1/0": {"HSE06": 0.09, "HISS": -0.03, "TASK": 0.15, "r²SCAN": -0.02}, "0/−1": {"HSE06": 0.81, "HISS": 0.8, "TASK": 0.61, "r²SCAN": 0.63}}}, "agreement_of_the_functionals": {"spread_of_the_binding_energy_at_mid-gap": "0.44 eV, or 7% of HSE06's binding energy", "all_give_the_reaction_with_the_elements_one_sign": true}, "bare_at_mid-gap_in_HSE06": [{"charge": "0", "net_spin_moment_mu_B": 0, "atoms": [{"atom": "Mo23", "bonds_angstrom": {"S11": 2.355, "S25": 2.373, "S14": 2.377, "S24": 2.381, "S13": 2.385}, "iao_charge": 0.37, "iao_charge_in_the_clean_stack": 0.41}, {"atom": "Mo9", "bonds_angstrom": {"S11": 2.356, "S4": 2.37, "S3": 2.372, "S5": 2.376, "S2": 2.383}, "iao_charge": 0.38, "iao_charge_in_the_clean_stack": 0.41}, {"atom": "Mo20", "bonds_angstrom": {"S11": 2.356, "S7": 2.371, "S22": 2.372, "S8": 2.374, "S21": 2.383}, "iao_charge": 0.38, "iao_charge_in_the_clean_stack": 0.41}], "distances_across_the_defect_angstrom": {"Mo23–Mo20": 3.08, "Mo23–Mo9": 3.08, "Mo9–Mo20": 3.08}, "largest_move_of_a_host_atom_angstrom": {"within 5 Å": 0.13, "beyond": 0.13}, "localised_orbitals": [{"eV": -0.2, "spin": "both", "filling": 1.0, "share_on_the_near_atoms": 0.49, "largest_shares": {"Mo9": 0.1, "Mo20": 0.1, "Mo23": 0.09, "Mo29": 0.04}}, {"eV": 1.76, "spin": "both", "filling": 0.0, "share_on_the_near_atoms": 0.78, "largest_shares": {"Mo20": 0.26, "Mo23": 0.2, "Mo9": 0.11}}, {"eV": 1.79, "spin": "both", "filling": 0.0, "share_on_the_near_atoms": 0.79, "largest_shares": {"Mo9": 0.27, "Mo23": 0.18, "Mo20": 0.12}}], "included_correction_for_periodic_images_eV": 0.0}], "passivated_in_HSE06": [{"charge": "+1", "net_spin_moment_mu_B": 0, "atoms": [{"atom": "N184", "bonds_angstrom": {"Mo9": 1.964, "Mo20": 1.965, "Mo23": 1.969}, "bond_angles_degrees": [100.2, 100.3, 100.4], "iao_charge": -0.57}], "new_bonds_angstrom": {"Mo9–N184": 1.96, "Mo20–N184": 1.96, "Mo23–N184": 1.97}, "largest_move_of_a_host_atom_angstrom": {"within 5 Å": 0.36, "beyond": 1.2}, "localised_orbitals": [{"eV": 0.1, "spin": "both", "filling": 0.0, "share_on_the_near_atoms": 0.58, "largest_shares": {"N184": 0.15, "Mo20": 0.06, "Mo9": 0.06, "Mo23": 0.05}}], "included_correction_for_periodic_images_eV": 0.06}, {"charge": "0", "net_spin_moment_mu_B": 1, "atoms": [{"atom": "N184", "bonds_angstrom": {"Mo9": 1.991, "Mo23": 1.994, "Mo20": 1.995}, "bond_angles_degrees": [98.5, 98.7, 98.7], "iao_charge": -0.6}], "new_bonds_angstrom": {"Mo9–N184": 1.99, "Mo20–N184": 1.99, "Mo23–N184": 1.99}, "largest_move_of_a_host_atom_angstrom": {"within 5 Å": 0.21, "beyond": 0.06}, "hirshfeld_spins": {"N184": 0.34, "Mo1": 0.07, "Mo32": 0.06, "Mo38": 0.06}, "hyperfine_couplings_MHz": [{"atom": "N184", "isotope": "N-14", "isotropic": 37.1, "principal_values": [17.4, 17.5, 76.4]}, {"atom": "Mo1", "isotope": "Mo-95", "isotropic": 8.5, "principal_values": [5.0, 7.1, 13.4]}, {"atom": "Mo41", "isotope": "Mo-95", "isotropic": 7.6, "principal_values": [4.5, 6.4, 11.8]}, {"atom": "Mo32", "isotope": "Mo-95", "isotropic": 7.4, "principal_values": [4.3, 6.4, 11.6]}], "localised_orbitals": [{"eV": 0.99, "spin": "down", "filling": 0.0, "share_on_the_near_atoms": 0.62, "largest_shares": {"N184": 0.22, "Mo9": 0.05, "Mo20": 0.04, "Mo1": 0.04}}], "included_correction_for_periodic_images_eV": 0.0}, {"charge": "−1", "net_spin_moment_mu_B": 0, "atoms": [{"atom": "N184", "bonds_angstrom": {"Mo23": 1.997, "Mo9": 2.002, "Mo20": 2.008}, "bond_angles_degrees": [96.2, 96.2, 96.3], "iao_charge": -0.7}], "new_bonds_angstrom": {"Mo9–N184": 2.0, "Mo20–N184": 2.01, "Mo23–N184": 2.0}, "largest_move_of_a_host_atom_angstrom": {"within 5 Å": 1.24, "beyond": 1.54}, "localised_orbitals": [{"eV": 0.67, "spin": "both", "filling": 1.0, "share_on_the_near_atoms": 0.57, "largest_shares": {"N184": 0.17, "Mo20": 0.06, "Mo9": 0.05, "Mo23": 0.05}}], "included_correction_for_periodic_images_eV": -0.03, "near_atoms_angstrom": {"N184": [-0.09, 0.06, -0.03], "Mo20": [1.4, -0.8, -1.06], "Mo9": [-1.58, -0.8, -1.06], "Mo23": [-0.09, 1.78, -1.05], "S11": [-0.09, 0.07, -2.74], "S7": [1.46, -2.61, 0.51], "S21": [3.01, 0.05, 0.52], "S2": [-1.65, -2.62, 0.53], "S24": [1.45, 2.75, 0.53], "S4": [-3.19, 0.06, 0.51], "S13": [-1.64, 2.76, 0.54], "Mo6": [-0.09, -3.58, -1.0], "Mo35": [3.07, 1.89, -1.0], "Mo12": [-3.25, 1.89, -1.0], "S8": [1.49, -2.67, -2.55], "S3": [-1.68, -2.67, -2.54], "S25": [1.48, 2.8, -2.54]}}], "higher_forms_with_the_passivant": {"charge −1": {"r²SCAN": [{"eV_higher": 0.09, "net_spin_moment_mu_B": 0, "new_bonds_angstrom": {"Mo9–N184": 2.01, "Mo20–N184": 2.02, "Mo23–N184": 2.01}}]}}, "charges_tried_and_not_held_with_the_passivant": {"r²SCAN": {"+3": "a hole lay in the stack's own filled states, wholly or in part", "+2": "a hole lay in the stack's own filled states, wholly or in part", "−2": "an electron lay in the stack's own empty states, wholly or in part", "−3": "an electron lay in the stack's own empty states, wholly or in part", "−4": "an electron lay in the stack's own empty states, wholly or in part"}}, "run_times": ["r²SCAN relaxation in our DFT code, 29 runs (182 to 183 atoms): 63 to 773 s each on 16 vCPUs (AMD EPYC, Intel Xeon).", "search of the defect's forms with the learned potential PET-MAD, 4 runs (182 to 183 atoms): 105 to 177 s each on 16 vCPUs (AMD EPYC, Intel Xeon).", "r²SCAN single point with a search for lower states in our DFT code, 4 runs (182 to 183 atoms): 199 to 574 s each on 16 vCPUs (AMD EPYC).", "r²SCAN rough single points on the proposed forms in our DFT code, 4 runs (182 to 183 atoms): 25 to 99 s each on 16 vCPUs (AMD EPYC 9755, Intel Xeon, Intel Xeon 6975P-C).", "relaxations with a learned potential, and not DFT, 12 runs (182 to 183 atoms): 5 to 12 s each on one shared H100.", "HSE06 relaxation in our DFT code (183 atoms): 453 s on 16 vCPUs (AMD EPYC).", "HSE06 single point with a search for lower states in our DFT code (183 atoms): 909 s on 16 vCPUs (AMD EPYC).", "HSE06 relaxation in our DFT code, 4 runs (182 atoms): 26 to 45 s each on one H200.", "HSE06 relaxation in our DFT code, 7 runs (182 to 183 atoms): 17 to 54 s each on one H100.", "HSE06 single point with a search for lower states in our DFT code, 4 runs (182 to 183 atoms): 34 to 42 s each on one H100.", "HSE06 single point with a search for lower states in our DFT code, 3 runs (182 atoms): 43 to 72 s each on one H200.", "HISS single point with a search for lower states in our DFT code, 4 runs (182 to 183 atoms): 54 to 76 s each on one H100.", "HISS single point with a search for lower states in our DFT code (183 atoms): 1,029 s on 16 vCPUs (AMD EPYC).", "HISS single point with a search for lower states in our DFT code, 3 runs (182 atoms): 88 to 121 s each on one H200.", "TASK single point with a search for lower states in our DFT code, 5 runs (182 to 183 atoms): 193 to 623 s each on 16 vCPUs (AMD EPYC).", "r²SCAN relaxation in our DFT code, 23 runs (183 atoms): 14 to 64 s each on one H100.", "r²SCAN single point with a search for lower states in our DFT code, 4 runs (183 atoms): 12 to 18 s each on one H100.", "TASK single point with a search for lower states in our DFT code, 3 runs (183 atoms): 12 to 19 s each on one H100."]}